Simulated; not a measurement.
{"formula": "ScRhPdSb", "space_group": "F-43m", "property": "orbital make-up of the electronic states", "method": {"name": "r²SCAN, with Löwdin's projections of the states", "program": "our DFT code", "known_error": "In our tests on 61 crystals, our DFT code and VASP agreed within 0.05 eV on a centre and 1 point on a share nine times in ten, but another choice of orbitals often changes a share by 10 to 60% of itself, and typically moves a centre by 0.1 eV, or by 0.3 for an early metal's d and 0.7 for a metal's p."}, "notes": ["Our DFT code projects the states on free atoms' orbitals, made orthogonal by Löwdin's method, and our own script averages over energy, so counts and shares are approximate.", "A shell's centre is the mean energy of the middle 80% of its filled states, over all its element's atoms, and its marks are the means around their 10% and 90% points. Its count includes its share of the bonds, so a formally empty shell has one too.", "Energies are from the Fermi level, and states are counted down to −12 eV, or −17 for Sc 3d, Sb 5s and Sb 5p. A shell may have gaps between its marks, so its centre is a mean and needn't be a level. Weight in a distant band can pull a mark far out, and the centre too.", "Densities of states are of both spins, and are converged to about 5%, except beside narrow peaks and in dips. Those at the Fermi level are averaged over about 0.1 eV, so beside a steep edge they take in its tail.", "The rest of the states lies in shells that aren't named, such as most elements' outer s, or in no orbital, as between the atoms. Most metals' empty p shells aren't projected on, so their neighbours' counts and shares take in part of that weight.", "The d shell of Sc is wide enough to take in part of the neighbours' states, so its weight in the filled states and at the Fermi level can be too high.", "These states are calculated without spin–orbit coupling, which would split Sb 5p."], "values": {"filled_shells": {"Sc 3d": {"electrons_per_atom": 1.8, "centre_eV": -2.79, "lower_mark_eV": -6.2, "upper_mark_eV": -0.4}, "Rh 4d": {"electrons_per_atom": 8.6, "centre_eV": -2.47, "lower_mark_eV": -4.6, "upper_mark_eV": -0.8}, "Pd 4d": {"electrons_per_atom": 9.4, "centre_eV": -3.65, "lower_mark_eV": -5.3, "upper_mark_eV": -1.8}, "Sb 5s": {"electrons_per_atom": 1.5, "centre_eV": -10.75, "lower_mark_eV": -11.4, "upper_mark_eV": -5.7}, "Sb 5p": {"electrons_per_atom": 3.5, "centre_eV": -4.43, "lower_mark_eV": -6.2, "upper_mark_eV": -0.8}}, "states_at_the_fermi_level_per_eV_per_atom": 0.51, "mean_states_per_eV_per_atom_in_ranges_from_the_fermi_level": {"−1.5 to 0 eV": 0.56, "−0.3 to 0 eV": 0.59, "0 to 0.3 eV": 0.47, "0 to 1.5 eV": 0.38}, "shares_at_the_fermi_level_percent": {"Rh 4d": 30, "Sb 5p": 23, "Sc 3d": 21, "Pd 4d": 16, "Sb 5s": 2, "the rest": 8}, "states_at_the_fermi_level_per_eV_per_atom_of_its_element": {"Sc 3d": 0.42, "Rh 4d": 0.61, "Pd 4d": 0.32, "Sb 5s": 0.049, "Sb 5p": 0.47}}, "structure": {"cell": {"a": 6.49}, "sites": [["Sc", "4a", 0, 0, 0], ["Rh", "4c", 0.25, 0.25, 0.25], ["Pd", "4d", 0.75, 0.75, 0.75], ["Sb", "4b", 0.5, 0.5, 0.5]], "relaxed_in": "r²SCAN", "starting_structure": "a calculated one from the Alexandria database"}, "ground_state": {"method": "r²SCAN", "program": "our DFT code", "energy_above_hull_meV_per_atom": 114, "magnetic_order": "none"}, "notes_on_the_results": {"notes": ["Within 1.5 eV of the Fermi level the density of states, per eV and atom and averaged over about 0.1 eV, is highest (1.07) at −0.65 eV. It stays above half of that from −0.88 to −0.03 eV. Within 1.5 eV of the Fermi level it is lowest (0.12) at −1.20 eV."]}, "run_times": {"this_property": ["Our DFT code, r²SCAN single point with density of states (4 atoms, 10×10×10 k-mesh, 18×18×18 k-mesh for the density of states): 14 s on 4 vCPUs (AMD EPYC)."]}}